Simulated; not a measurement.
{"formula": "Fe2VSe3", "space_group": "P2_1/m", "property": "effective masses", "method": {"name": "r²SCAN+rVV10 without spin–orbit coupling or phonons, as the bare bands' conductivity masses, averaged over each edge's carriers at 300 K", "program": "The DFT code and BoltzTraP2 26.3.1"}, "notes": ["A carrier's mass is the harmonic mean over directions.", "The distance to the next band is the least at one k-point, among the states within 0.1 eV of the edge.", "The moments are held in their order, which a real crystal may have lost at 300 K. Another order, even of nearly the same energy, can halve or double a heavy mass.", "Values are capped at 50 mₑ. A heavier mass is only rough, and the interpolation's noise can make it far too light.", "The remaining notes are on the crystal's structure and ground state.", "r²SCAN's large moments can open a gap in a chalcogenide or pnictide of Fe, Co or Ni that is really a metal, as FeSe is, though a real gap may also be over twice as wide.", "r²SCAN+rVV10 can choose the wrong magnetic order, or give one to a crystal that really has none.", "r²SCAN puts the magnetic metals Cr, Fe and Co too low in energy beside many of their compounds, so this crystal's energy above the hull may be too high."], "caution": "Some of these results are doubtful; see the notes after them.", "structure": {"cell": {"a": 7.163, "b": 3.6, "c": 9.548, "beta": 100.42}, "sites": [["Fe", "2e", 0.0542, 0.25, 0.435], ["Fe", "2e", 0.616, 0.25, 0.0899], ["V", "2e", 0.2272, 0.25, 0.7106], ["Se", "2e", 0.5701, 0.25, 0.8323], ["Se", "2e", 0.7122, 0.25, 0.4768], ["Se", "2e", 0.9476, 0.25, 0.1756]], "relaxed_in": "r²SCAN+rVV10", "starting_structure": "a calculated one from the Alexandria database"}, "values": {"electron_mass_mₑ": 8.5, "electron_masses_by_direction_mₑ": {"along b": 4.1, "along c": 9.5, "normal to the bc plane": "over 50"}, "electron_mass_within_layers_mₑ": 6.5, "electron_density_of_states_mass_mₑ": 6.5, "effective_density_of_conduction_states_at_300_K_per_cm3": 4.2e+20, "distance_to_the_next_conduction_band_of_its_spin_eV": 0.2, "hole_mass_mₑ": 0.55, "hole_masses_by_direction_mₑ": {"along b": 0.2, "along a": 1.8, "normal to the ab plane": "over 50"}, "hole_mass_within_layers_mₑ": 0.4, "hole_density_of_states_mass_mₑ": 1.2, "effective_density_of_valence_states_at_300_K_per_cm3": 3.2e+19, "distance_to_the_next_valence_band_of_its_spin_eV": 0.13}, "ground_state": {"method": "r²SCAN+rVV10", "program": "dft", "energy_above_hull_meV_per_atom": 41, "magnetic_order": "antiferromagnetic"}, "notes_on_the_results": {"notes": ["Electrons: 4.07 mₑ along b, 9.47 along c and 480 normal to the bc plane, with a harmonic mean of 8.49. Within the layers the mass runs from 4.07 mₑ along b to 16.3 along [101], with a harmonic mean of 6.51. Their density-of-states mass, with all bands and valleys, is 6.50 mₑ. At the edge's own wavevector, the next band of its spin lies 0.37 eV higher. Among the states within 0.1 eV of the edge, that vertical distance falls to about 0.20 eV.", "Holes: 0.20 mₑ along b, 1.81 along a and 760 normal to the ab plane, with a harmonic mean of 0.55. Within the layers the mass runs from 0.20 mₑ along b to 7.15 along [101], with a harmonic mean of 0.40. Their density-of-states mass, with all bands and valleys, is 1.17 mₑ. At the edge's own wavevector, the next band of its spin lies 0.30 eV lower. Among the states within 0.1 eV of the edge, that vertical distance falls to about 0.13 eV.", "HSE06 puts a band edge in another valley, so the masses may differ from these.", "The gap of these bands, 0.23 eV, is well under HSE06's, 0.55, but HSE06 can overstate the gaps of such compounds, so either may be the nearer.", "The real crystal may be a metal, without these band edges.", "The magnetic cell is twice as large as the crystal's primitive cell. That folds the bands, so the next band can be the same one, brought from another wavevector.", "The remaining notes are on the crystal's structure and ground state.", "Against the structure on which the magnetic orders were first compared, the lowest one's relaxation strains the crystal by up to 2.4% and shifts atoms by up to 0.13 Å."], "on_the_method": {"known_error": "We have no test on magnets or on bands as narrow as its electrons', whose masses depend strongly on the functional, and whose real carriers often hop as small polarons."}}, "run_times": {"this_property": ["r²SCAN+rVV10 single point with band energies, 6 runs (24 atoms, 80 k-points, spin-polarised): from 59 s (bands at 39 k-points) to 3.0 min (bands at 259 k-points) on 16 vCPUs (AMD EPYC), summing to 14 min.", "BoltzTraP2, band interpolation and Boltzmann transport (24 atoms, 18 bands, 726 irreducible k-points): 23 s on 4 vCPUs (AMD EPYC).", "Together these used 3.8 vCPU-hours."]}}